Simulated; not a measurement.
{"subject": "Diffusion of Se along the Σ11 (113)[1-10] symmetric tilt boundary of Rh (fcc)", "series": ["Solutes and the host's own atoms diffusing along the Σ11 (113)[1-10] symmetric tilt boundary of Rh (fcc), in which the moving element changes", "Diffusion of Se along grain boundaries of Rh (fcc), in which the boundary changes", "Diffusion of Se along the Σ11 (113)[1-10] symmetric tilt boundary of metals, in which the host changes"], "method": "Plane-wave PAW r²SCAN, at a cutoff of 450 eV, with no spin–orbit coupling, zero-point energy, tunnelling or entropy. The periodic cell has 168 sites and one defect, 8.9 Å from its images. Its size is fixed, as are the atoms at its second boundary, 13.9 Å away. The perfect crystal's cell has 108 sites, and meshes that are about as dense. A learned potential proposed the defect's forms and the hops between them, some of several atoms at once, within about 4.5 Å of the boundary. An optimiser of ours then relaxed on r²SCAN's forces the forms that might be lowest, and the forms and saddles of the lowest routes, aiming at 0.03 eV/Å, on 5 k-points and with a Gaussian smearing of 0.25 eV. Those runs had no spin. It passed by those of the host's hops that the potential, corrected by the case's DFT results, put about 0.3 eV or more under their route's top. Hops in which atoms pass from site to site in a ring round the cell were left out. Each relaxed hop was traced from end to end, in steps that move no atom by more than about 1 Å, so a short one may have no points but its ends and its top. No frequencies were calculated. Each energy is a single point on 24 k-points, with a search for lower electronic states, extrapolated from a smearing of 0.15 eV. There the program solves a few k-points and interpolates to the rest, and the search's trials take a coarser mesh. The other methods are such single points on r²SCAN's deciding structures, on 24 k-points, scaled to their own volume of Rh: PBEsol (360 eV, lengths × 0.9943) and RPBE (360 eV, lengths × 1.0142). Lengths, charges and moments are r²SCAN's. A route is a chain of hops that carries Se on without end, at least partly along the named direction, and its migration barrier is its highest point over that defect's lowest form. A guest and its vacancy or extra atom travel together, within about half the cell's width, so routes on which they part are left out. Each activation energy counts from the lowest state in its own cell, so where the boundary binds the mover it can have a higher one than the crystal and still carry more. An activation energy adds the cost of forming that defect from the lowest state of Se in the same cell, with the host's atoms taken from or given to the perfect crystal.", "known_errors": "In random cases without a gap, a second search, twice as hard and on another potential, changed the easiest direction's value by 0.03 eV on average (2% of the mean value), and by over 0.1 eV in 4 of 32, and the other direction's by 0.02 eV on average (1% of the mean value), and by over 0.1 eV in 3 of 32. In tests, mostly of metals' grain boundaries, a new search in a cell of about twice the area changed the easiest direction's value by 0.15 eV on average (8% of the mean value), and by over 0.1 eV in 7 of 12, and the other direction's by 0.13 eV on average (6% of the mean value), and by over 0.1 eV in 3 of 11. One ordered boundary or interface at 0 K isn't a real one, which is more disordered and has many routes.", "lab_check": "This sort missed its lab check, of activation energies in metals. Differences between guests in one metal were off by 0.41 eV, or 148% of their measured size. Differences between metals' self-diffusion were off by 0.50 eV, or 54% of their measured size. Most guests' measurements are of the triple product, which includes segregation, and were compared with the route's top over the guest in the perfect crystal. The median of three of our higher-energy boundaries stood for a polycrystal. Each was taken in its easiest direction, though a real polycrystal needs the harder ones too.", "clean_boundary": {"method": "r²SCAN", "crystal": "fcc", "sigma": 11, "disorientation_deg": 50.48, "energy_J_m2": 0.515, "excess_volume_A": 0.12, "work_of_separation_J_m2": 4.86, "roomiest_hole_radius_A": 2.05, "roomiest_hole_radius_in_the_bulk_A": 1.9, "repeat_in_coincidence_cells": 1, "found_by": "A search of 3,020 trials on interatomic potentials, ranked by the learned PET-MAD, varied the grains' slide, the boundary's number of atoms and its repeat, at the crystal's composition. r²SCAN relaxed the lowest candidates, and this is the lowest of those that ended soundly, or the simplest that ties with it."}, "in_the_perfect_crystal": [{"defect": "Se on a site", "searched": {"PET-MAD": {"starts": 5, "forms": 1}, "r²SCAN": {"forms": 1}}, "forms": [{"form": "A", "Se": {"neighbours_A": {"Rh": [2.7, 2.7, 2.7, 2.71, 2.71, 2.71, 2.72, 2.72, 2.72, 2.72, 2.73, 2.73]}, "next_atom_beyond_those_A": 3.78, "Voronoi_volume_A3": 14.1, "from_the_nearest_Rh_site_A": 0.02, "Bader_charge_e": -0.11}, "over_the_lowest_form_eV": {"r²SCAN": 0.0}}], "lowest_form_over_the_lowest_state_of_Se_here_eV": {"r²SCAN": 0.0, "PBEsol": 0.0, "RPBE": 0.0}}, {"defect": "Se in place of Rh, with one Rh vacancy", "searched": {"PET-MAD": {"starts": 20, "forms": 4, "paths": 8}, "r²SCAN": {"forms": 1, "paths": 2}}, "forms": [{"form": "A", "Se": {"neighbours_A": {"Rh": [2.49, 2.5, 2.5, 2.5, 2.75, 2.76, 2.94, 2.95, 2.95, 2.95, 3.15]}, "next_atom_beyond_those_A": 3.48, "Voronoi_volume_A3": 15.9, "from_the_nearest_Rh_site_A": 0.45, "Bader_charge_e": -0.1}, "emptiest_Rh_site_before_it_was_emptied": {"neighbours_A": {"Rh": [2.69, 2.69, 2.69, 2.69, 2.69, 2.69, 2.69, 2.69, 2.69, 2.69, 2.69, 2.69]}, "next_atom_beyond_those_A": 3.8, "Voronoi_volume_A3": 13.7}, "nearest_atom_to_that_site_now_A": 2.24, "Se_to_that_A": 2.24, "over_the_lowest_form_eV": {"r²SCAN": 0.0}}], "lowest_form_over_the_lowest_state_of_Se_here_eV": {"r²SCAN": 1.18, "PBEsol": 1.47, "RPBE": 1.14}, "main_hops": [{"hop": 1, "between_forms": ["A", "A"], "atoms_that_move_A": [["Se", 1.79]], "Se_at_the_top": {"neighbours_A": {"Rh": [2.37, 2.37, 2.37, 2.37]}, "next_atom_beyond_those_A": 3.01, "Voronoi_volume_A3": 17.0, "Bader_charge_e": -0.03}, "top_over_its_two_ends_eV": {"r²SCAN": [0.27, 0.27]}, "top_over_the_lowest_form_eV": {"r²SCAN": 0.27}}, {"hop": 2, "between_forms": ["A", "A"], "atoms_that_move_A": [["Rh", 2.66]], "Rh_at_the_top": {"neighbours_A": {"Se": [2.34], "Rh": [2.49, 2.49, 2.66, 2.73, 2.74]}, "next_atom_beyond_those_A": 3.24, "Voronoi_volume_A3": 17.4, "Bader_charge_e": 0.07}, "top_over_its_two_ends_eV": {"r²SCAN": [1.44, 1.44]}, "top_over_the_lowest_form_eV": {"r²SCAN": 1.44}}], "lowest_route_in_any_direction": {"hops_in_a_repeat": 4, "repeat_A": 2.69, "highest_hop": 2, "migration_barrier_eV": {"r²SCAN": 1.44, "PBEsol": 1.56, "RPBE": 1.34}}}, {"defect": "Se as an interstitial, or on a site beside an interstitial Rh atom", "not_calculated": "The learned potential put this defect's forms, and any routes that it found, over 1 eV above another's."}], "at_the_boundary": [{"defect": "Se on a site", "searched": {"PET-MAD": {"starts": 20, "forms": 4}, "r²SCAN": {"forms": 2}}, "forms": [{"form": "A", "Se": {"height_A": 1.31, "neighbours_A": {"Rh": [2.48, 2.57, 2.58, 2.66, 2.67, 2.7, 2.71, 2.72, 2.75, 2.9, 2.91]}, "next_atom_beyond_those_A": 3.66, "Voronoi_volume_A3": 14.3, "from_the_nearest_Rh_site_A": 0.12, "Bader_charge_e": -0.12}, "over_the_lowest_form_eV": {"r²SCAN": 0.0}}], "lowest_form_over_the_lowest_state_of_Se_here_eV": {"r²SCAN": 0.0, "PBEsol": 0.0, "RPBE": 0.0}}, {"defect": "Se in place of Rh, with one Rh vacancy", "searched": {"PET-MAD": {"starts": 103, "forms": 75, "paths": 225}, "r²SCAN": {"forms": 9, "paths": 8}}, "forms": [{"form": "A", "Se": {"height_A": 0.88, "neighbours_A": {"Rh": [2.39, 2.44, 2.44, 2.45, 2.61, 2.82, 2.83]}, "next_atom_beyond_those_A": 3.25, "Voronoi_volume_A3": 16.6, "from_the_nearest_Rh_site_A": 1.41, "Bader_charge_e": -0.08}, "emptiest_Rh_site_before_it_was_emptied": {"height_A": 1.27, "neighbours_A": {"Rh": [2.53, 2.65, 2.65, 2.65, 2.65, 2.66, 2.69, 2.69, 2.74, 2.74, 2.74]}, "next_atom_beyond_those_A": 3.69, "Voronoi_volume_A3": 14.1}, "nearest_atom_to_that_site_now_A": 1.41, "Se_to_that_A": 1.41, "over_the_lowest_form_eV": {"r²SCAN": 0.0}}, {"form": "B", "Se": {"height_A": 1.37, "neighbours_A": {"Rh": [2.49, 2.5, 2.54, 2.6, 2.65, 2.66, 2.8, 2.81, 2.85, 2.96]}, "next_atom_beyond_those_A": 3.6, "Voronoi_volume_A3": 15.5, "from_the_nearest_Rh_site_A": 0.16, "Bader_charge_e": -0.12}, "emptiest_Rh_site_before_it_was_emptied": {"height_A": 1.27, "neighbours_A": {"Rh": [2.53, 2.65, 2.65, 2.65, 2.65, 2.66, 2.69, 2.69, 2.74, 2.74, 2.74]}, "next_atom_beyond_those_A": 3.69, "Voronoi_volume_A3": 14.1}, "nearest_atom_to_that_site_now_A": 2.41, "Se_to_that_A": 2.6, "over_the_lowest_form_eV": {"r²SCAN": 0.21}}, {"form": "C", "Se": {"height_A": 0.73, "neighbours_A": {"Rh": [2.51, 2.51, 2.56, 2.72, 2.73, 2.83, 2.96, 2.97, 3.11, 3.11]}, "next_atom_beyond_those_A": 3.35, "Voronoi_volume_A3": 17.3, "from_the_nearest_Rh_site_A": 0.54, "Bader_charge_e": -0.1}, "emptiest_Rh_site_before_it_was_emptied": {"height_A": 1.27, "neighbours_A": {"Rh": [2.53, 2.65, 2.65, 2.65, 2.65, 2.66, 2.69, 2.69, 2.74, 2.74, 2.74]}, "next_atom_beyond_those_A": 3.69, "Voronoi_volume_A3": 14.1}, "nearest_atom_to_that_site_now_A": 2.0, "Se_to_that_A": 2.0, "over_the_lowest_form_eV": {"r²SCAN": 0.28}}, {"form": "D", "Se": {"height_A": 0.3, "neighbours_A": {"Rh": [2.39, 2.46, 2.46]}, "next_atom_beyond_those_A": 2.74, "Voronoi_volume_A3": 17.0, "from_the_nearest_Rh_site_A": 0.63, "Bader_charge_e": -0.1}, "emptiest_Rh_site_before_it_was_emptied": {"height_A": 1.27, "neighbours_A": {"Rh": [2.53, 2.65, 2.65, 2.65, 2.65, 2.66, 2.69, 2.69, 2.74, 2.74, 2.74]}, "next_atom_beyond_those_A": 3.69, "Voronoi_volume_A3": 14.1}, "nearest_atom_to_that_site_now_A": 2.1, "Se_to_that_A": 2.1, "over_the_lowest_form_eV": {"r²SCAN": 0.44}}, {"form": "E", "Se": {"height_A": 1.17, "neighbours_A": {"Rh": [2.41, 2.48, 2.49, 2.65, 2.7, 2.77, 2.82, 2.94, 2.97, 2.97]}, "next_atom_beyond_those_A": 3.46, "Voronoi_volume_A3": 15.9, "from_the_nearest_Rh_site_A": 0.33, "Bader_charge_e": -0.12}, "emptiest_Rh_site_before_it_was_emptied": {"height_A": 0.0, "neighbours_A": {"Rh": [2.69, 2.69, 2.72, 2.72, 2.72, 2.72, 2.74, 2.74, 2.74, 2.74, 2.74, 2.74]}, "next_atom_beyond_those_A": 3.84, "Voronoi_volume_A3": 14.5}, "nearest_atom_to_that_site_now_A": 2.43, "Se_to_that_A": 2.43, "over_the_lowest_form_eV": {"r²SCAN": 0.47}}, {"form": "F", "Se": {"height_A": 0.22, "neighbours_A": {"Rh": [2.49, 2.5, 2.54, 2.55, 2.75, 2.83, 2.87, 2.94, 2.95, 3.07, 3.09]}, "next_atom_beyond_those_A": 3.54, "Voronoi_volume_A3": 16.0, "from_the_nearest_Rh_site_A": 0.42, "Bader_charge_e": -0.14}, "emptiest_Rh_site_before_it_was_emptied": {"height_A": 1.27, "neighbours_A": {"Rh": [2.53, 2.65, 2.65, 2.65, 2.65, 2.66, 2.69, 2.69, 2.74, 2.74, 2.74]}, "next_atom_beyond_those_A": 3.69, "Voronoi_volume_A3": 14.1}, "nearest_atom_to_that_site_now_A": 2.33, "Se_to_that_A": 2.33, "over_the_lowest_form_eV": {"r²SCAN": 0.52}}, {"form": "G", "Se": {"height_A": 1.29, "neighbours_A": {"Rh": [2.45, 2.55, 2.59, 2.6, 2.64, 2.69, 2.72, 2.76, 2.83, 2.86, 2.93]}, "next_atom_beyond_those_A": 3.68, "Voronoi_volume_A3": 14.2, "from_the_nearest_Rh_site_A": 0.13, "Bader_charge_e": -0.12}, "emptiest_Rh_site_before_it_was_emptied": {"height_A": 1.27, "neighbours_A": {"Rh": [2.53, 2.65, 2.65, 2.65, 2.65, 2.66, 2.69, 2.69, 2.74, 2.74, 2.74]}, "next_atom_beyond_those_A": 3.69, "Voronoi_volume_A3": 14.1}, "nearest_atom_to_that_site_now_A": 2.36, "Se_to_that_A": 3.64, "over_the_lowest_form_eV": {"r²SCAN": 0.61}}, {"form": "H", "Se": {"height_A": 0.4, "neighbours_A": {"Rh": [2.43, 2.48, 2.53, 2.61, 2.75, 2.93, 2.96, 2.99, 3.04]}, "next_atom_beyond_those_A": 3.18, "Voronoi_volume_A3": 16.7, "from_the_nearest_Rh_site_A": 0.53, "Bader_charge_e": -0.11}, "emptiest_Rh_site_before_it_was_emptied": {"height_A": 2.33, "neighbours_A": {"Rh": [2.65, 2.65, 2.66, 2.69, 2.69, 2.7, 2.7, 2.7, 2.71, 2.71, 2.72, 2.72]}, "next_atom_beyond_those_A": 3.78, "Voronoi_volume_A3": 13.8}, "nearest_atom_to_that_site_now_A": 2.21, "Se_to_that_A": 2.21, "over_the_lowest_form_eV": {"r²SCAN": 0.64}}], "lowest_form_over_the_lowest_state_of_Se_here_eV": {"r²SCAN": 0.88, "PBEsol": 1.14, "RPBE": 0.85}, "main_hops": [{"hop": 1, "between_forms": ["B", "A"], "atoms_that_move_A": [["Se", 1.35]], "Se_at_the_top": {"height_A": 1.18, "neighbours_A": {"Rh": [2.43, 2.44, 2.45, 2.46, 2.65]}, "next_atom_beyond_those_A": 2.95, "Voronoi_volume_A3": 16.4, "Bader_charge_e": -0.09}, "top_over_its_two_ends_eV": {"r²SCAN": [0.03, 0.24]}, "top_over_the_lowest_form_eV": {"r²SCAN": 0.24}}, {"hop": 2, "between_forms": ["F", "E"], "atoms_that_move_A": [["Se", 2.01]], "Se_at_the_top": {"height_A": 0.67, "neighbours_A": {"Rh": [2.33, 2.34, 2.35, 2.51]}, "next_atom_beyond_those_A": 2.92, "Voronoi_volume_A3": 17.4, "Bader_charge_e": -0.06}, "top_over_its_two_ends_eV": {"r²SCAN": [0.22, 0.26]}, "top_over_the_lowest_form_eV": {"r²SCAN": 0.74}}, {"hop": 3, "between_forms": ["G", "C"], "atoms_that_move_A": [["Rh", 2.64]], "Rh_at_the_top": {"height_A": 1.0, "neighbours_A": {"Se": [2.44], "Rh": [2.48, 2.55, 2.58, 2.58, 2.74, 2.87, 2.99, 3.12]}, "next_atom_beyond_those_A": 3.44, "Voronoi_volume_A3": 16.5, "Bader_charge_e": 0.06}, "top_over_its_two_ends_eV": {"r²SCAN": [0.83, 1.15]}, "top_over_the_lowest_form_eV": {"r²SCAN": 1.43}}, {"hop": 4, "between_forms": ["H", "D"], "atoms_that_move_A": [["Rh", 2.64]], "Rh_at_the_top": {"height_A": 1.38, "neighbours_A": {"Se": [2.34], "Rh": [2.48, 2.49, 2.69, 2.73, 2.82]}, "next_atom_beyond_those_A": 3.19, "Voronoi_volume_A3": 17.6, "Bader_charge_e": 0.06}, "top_over_its_two_ends_eV": {"r²SCAN": [1.16, 1.36]}, "top_over_the_lowest_form_eV": {"r²SCAN": 1.8}}], "lowest_route_along_[1-10]": {"hops_in_a_repeat": 6, "repeat_A": {"[1-10]": 2.69, "[33-2]": 0.0}, "highest_hop": 3, "migration_barrier_eV": {"r²SCAN": 1.43, "PBEsol": 1.43, "RPBE": 1.28}}, "lowest_route_along_[33-2]": {"hops_in_a_repeat": 8, "repeat_A": {"[1-10]": 1.34, "[33-2]": 4.46}, "highest_hop": 4, "migration_barrier_eV": {"r²SCAN": 1.8, "PBEsol": 1.92, "RPBE": 1.68}}}, {"defect": "Se as an interstitial, or on a site beside an interstitial Rh atom", "searched": {"PET-MAD": {"starts": 118, "forms": 22, "paths": 283}, "r²SCAN": {"forms": 3, "paths": 10, "further_tops_looked_at": 10}}, "forms": [{"form": "A", "Se": {"height_A": 0.0, "neighbours_A": {"Rh": [2.26, 2.26, 2.3, 2.3, 2.3, 2.3, 2.64, 2.64]}, "next_atom_beyond_those_A": 3.06, "Voronoi_volume_A3": 10.8, "from_the_nearest_Rh_site_A": 1.96, "Bader_charge_e": 0.02}, "over_the_lowest_form_eV": {"r²SCAN": 0.0}}, {"form": "B", "Se": {"height_A": 0.0, "neighbours_A": {"Rh": [2.22, 2.3, 2.3, 2.32, 2.67, 2.67, 2.82, 2.82]}, "next_atom_beyond_those_A": 3.28, "Voronoi_volume_A3": 13.2, "from_the_nearest_Rh_site_A": 0.76, "Bader_charge_e": -0.03}, "Rh_atom_farthest_off_a_site": {"height_A": 0.0, "neighbours_A": {"Se": [2.22], "Rh": [2.31, 2.42, 2.42, 2.56, 2.57, 2.57, 2.57]}, "next_atom_beyond_those_A": 3.28, "Voronoi_volume_A3": 12.3, "from_the_nearest_Rh_site_A": 1.46}, "Se_to_that_A": 2.22, "host_atoms_well_off_their_sites": 1, "over_the_lowest_form_eV": {"r²SCAN": 1.14}}], "lowest_form_over_the_lowest_state_of_Se_here_eV": {"r²SCAN": 1.72, "PBEsol": 1.93, "RPBE": 1.56}, "main_hops": [{"hop": 1, "between_forms": ["B", "B"], "atoms_that_move_A": [["Rh", 2.19], ["Se", 1.17]], "Se_at_the_top": {"height_A": 0.0, "neighbours_A": {"Rh": [2.18, 2.22, 2.22, 2.26, 2.26]}, "next_atom_beyond_those_A": 3.01, "Voronoi_volume_A3": 12.6, "Bader_charge_e": 0.14}, "top_over_its_two_ends_eV": {"r²SCAN": [0.4, 0.4]}, "top_over_the_lowest_form_eV": {"r²SCAN": 1.54}}, {"hop": 2, "between_forms": ["B", "A"], "atoms_that_move_A": [["Se", 2.06], ["Rh", 1.56]], "Se_at_the_top": {"height_A": 0.42, "neighbours_A": {"Rh": [2.18, 2.2, 2.26]}, "next_atom_beyond_those_A": 2.5, "Voronoi_volume_A3": 13.0, "Bader_charge_e": 0.03}, "top_over_its_two_ends_eV": {"r²SCAN": [0.95, 2.1]}, "top_over_the_lowest_form_eV": {"r²SCAN": 2.1}}], "lowest_route_along_[1-10]": {"hops_in_a_repeat": 2, "repeat_A": {"[1-10]": 2.69, "[33-2]": 0.0}, "highest_hop": 1, "migration_barrier_eV": {"r²SCAN": 1.54, "PBEsol": 1.71, "RPBE": 1.43}}, "lowest_route_along_[33-2]": {"hops_in_a_repeat": 2, "repeat_A": {"[1-10]": 1.34, "[33-2]": 4.46}, "highest_hop": 2, "migration_barrier_eV": {"r²SCAN": 2.1, "PBEsol": 2.23, "RPBE": 1.92}}}], "result": {"in the perfect crystal": {"carried_in_r²SCAN_by": "Se in place of Rh, with one Rh vacancy", "activation_energy_eV": {"r²SCAN": 2.62, "PBEsol": 3.03, "RPBE": 2.49}}, "along [1-10]": {"carried_in_r²SCAN_by": "Se in place of Rh, with one Rh vacancy", "activation_energy_eV": {"r²SCAN": 2.31, "PBEsol": 2.58, "RPBE": 2.13}}, "along [33-2]": {"carried_in_r²SCAN_by": "Se in place of Rh, with one Rh vacancy", "activation_energy_eV": {"r²SCAN": 2.68, "PBEsol": 3.06, "RPBE": 2.53}}, "segregation_energy_eV_negative_if_bound": {"r²SCAN": -0.62, "PBEsol": -0.61, "RPBE": -0.55}, "easiest_top_over_the_lowest_state_in_the_perfect_crystal_eV": {"r²SCAN": 1.69, "PBEsol": 1.96, "RPBE": 1.59}, "easiest_direction_less_the_perfect_crystal_eV": {"r²SCAN": -0.31, "PBEsol": -0.45, "RPBE": -0.35}, "agreement": "The methods agree on the sign. In r²SCAN, PBEsol and RPBE the activation energy is lower along the boundary. They span 0.14 eV, or 31% of the largest.", "with_the_segregation_energy_counted": {"about": "That difference plus the segregation energy is the change in the activation energy of the flux of Se, while it's dilute and in equilibrium with the perfect crystal. A strongly bound one soon fills its sites, and then gains less.", "easiest_direction_less_the_perfect_crystal_eV": {"r²SCAN": -0.93, "PBEsol": -1.06, "RPBE": -0.9}, "agreement": "The methods agree on the sign. In r²SCAN, PBEsol and RPBE that flux has a lower activation energy along the boundary. They span 0.16 eV, or 15% of the largest."}, "log10_rates": {"about": "The common logarithm of (kT/h) exp(−E/kT), per second, with that activation energy as E. The prefactor is assumed, and entropies and correlation are left out, so it may be off by a few powers of ten.", "at_100_C": {"easiest direction": {"r²SCAN": -18.3, "PBEsol": -22.0, "RPBE": -15.9, "spread": 6.1}, "perfect crystal": {"r²SCAN": -22.5, "PBEsol": -28.0, "RPBE": -20.7, "spread": 7.3}}, "at_400_C": {"easiest direction": {"r²SCAN": -4.1, "PBEsol": -6.2, "RPBE": -2.8, "spread": 3.4}, "perfect crystal": {"r²SCAN": -6.5, "PBEsol": -9.5, "RPBE": -5.5, "spread": 4.0}}}}, "structures": {"of": "Se in place of Rh, with one Rh vacancy, at the boundary, relaxed in r²SCAN", "cell_A": [[9.4061, 4.4566, 0.0], [0.0, 8.9132, 0.0], [0.0, 0.0, 27.7499]], "boundary_at_z_A": 13.87, "symbols": "Rh Rh Rh Rh Rh Rh Rh Rh Rh Rh Rh Rh Rh Rh Rh Rh Rh Rh Rh Rh Rh Rh Rh Rh Rh Rh Rh Rh Rh Rh Rh Rh Rh Rh Rh Rh Rh Rh Rh Rh Rh Rh Rh Rh Rh Rh Rh Rh Rh Rh Rh Rh Rh Rh Rh Rh Rh Rh Rh Rh Rh Rh Rh Rh Rh Rh Rh Rh Rh Rh Rh Rh Rh Rh Rh Rh Rh Rh Rh Rh Rh Rh Rh Rh Rh Rh Rh Rh Rh Rh Rh Rh Rh Rh Rh Rh Rh Rh Rh Rh Rh Rh Rh Rh Rh Rh Rh Rh Rh Rh Rh Rh Rh Rh Rh Rh Rh Rh Rh Rh Rh Rh Rh Rh Rh Rh Rh Rh Rh Rh Rh Rh Rh Rh Rh Rh Rh Rh Rh Rh Rh Rh Rh Rh Rh Rh Rh Rh Rh Rh Rh Rh Rh Rh Rh Rh Rh Rh Rh Rh Rh Rh Rh Rh Rh Rh Se", "lowest_form_A": [[1.34, 3.24, 0.0], [2.69, 1.21, 1.27], [2.69, 1.21, 26.48], [2.69, 7.7, 0.0], [4.03, 5.67, 1.27], [4.03, 5.67, 26.48], [4.03, 12.15, 0.0], [5.38, 10.12, 1.27], [5.38, 10.12, 26.48], [5.38, 7.7, 0.0], [6.72, 5.67, 1.27], [6.72, 5.67, 26.48], [6.72, 12.15, 0.0], [8.06, 10.12, 1.27], [8.06, 10.12, 26.48], [8.06, 7.7, 0.0], [9.41, 5.67, 1.27], [9.41, 5.67, 26.48], [9.41, 12.15, 0.0], [10.75, 10.12, 1.27], [10.75, 10.12, 26.48], [2.69, 3.65, 2.33], [1.34, 1.63, 3.51], [1.34, 4.06, 4.65], [2.68, 2.03, 5.8], [1.34, 0.01, 6.94], [1.35, 2.45, 8.11], [2.69, 0.43, 9.24], [2.68, 2.84, 10.45], [1.34, 0.83, 11.55], [2.68, 1.12, 13.87], [1.31, 3.24, 15.0], [1.34, 0.81, 16.18], [2.69, 2.83, 17.34], [2.69, 0.4, 18.5], [1.35, 2.43, 19.64], [1.34, -0.0, 20.8], [2.68, 2.02, 21.95], [1.34, 4.05, 23.1], [1.34, 1.63, 24.24], [2.69, 3.65, 25.42], [4.03, 8.11, 2.33], [2.69, 6.09, 3.51], [2.69, 8.51, 4.65], [4.03, 6.49, 5.8], [2.69, 4.46, 6.95], [2.69, 6.9, 8.09], [4.04, 4.88, 9.26], [4.03, 7.31, 10.37], [2.69, 5.31, 11.54], [2.69, 7.72, 12.61], [4.05, 5.72, 13.87], [2.68, 7.69, 15.15], [2.69, 5.25, 16.18], [4.03, 7.28, 17.38], [4.03, 4.85, 18.5], [2.69, 6.88, 19.66], [2.69, 4.45, 20.8], [4.03, 6.48, 21.95], [2.69, 8.51, 23.1], [2.69, 6.08, 24.24], [4.03, 8.1, 25.42], [5.37, 12.57, 2.33], [4.03, 10.54, 3.51], [4.03, 12.97, 4.65], [5.37, 10.95, 5.8], [4.03, 8.93, 6.94], [4.03, 11.36, 8.11], [5.37, 9.33, 9.24], [5.36, 11.76, 10.39], [4.04, 9.74, 11.55], [5.4, 10.12, 13.86], [4.06, 12.16, 15.0], [4.03, 9.72, 16.18], [5.37, 11.74, 17.36], [5.37, 9.31, 18.51], [4.03, 11.34, 19.64], [4.03, 8.91, 20.8], [5.37, 10.94, 21.95], [4.03, 12.96, 23.1], [4.03, 10.54, 24.24], [5.37, 12.56, 25.42], [6.72, 8.11, 2.33], [5.38, 6.09, 3.51], [5.37, 8.51, 4.65], [6.72, 6.49, 5.81], [5.37, 4.46, 6.95], [5.38, 6.9, 8.09], [6.72, 4.86, 9.24], [6.72, 7.3, 10.37], [5.39, 5.26, 11.55], [5.38, 7.72, 12.61], [6.71, 5.65, 13.86], [5.38, 7.7, 15.14], [5.37, 5.25, 16.19], [6.72, 7.28, 17.37], [6.72, 4.85, 18.51], [5.38, 6.88, 19.66], [5.37, 4.45, 20.8], [6.72, 6.48, 21.95], [5.37, 8.51, 23.1], [5.38, 6.08, 24.24], [6.72, 8.1, 25.42], [8.06, 12.56, 2.33], [6.72, 10.54, 3.52], [6.72, 12.97, 4.65], [8.05, 10.95, 5.81], [6.71, 8.92, 6.94], [6.72, 11.35, 8.09], [8.06, 9.32, 9.24], [8.06, 11.76, 10.37], [6.71, 9.75, 11.55], [6.69, 12.16, 12.6], [8.06, 10.11, 13.86], [6.72, 12.15, 15.12], [6.71, 9.71, 16.2], [8.06, 11.73, 17.37], [8.06, 9.31, 18.51], [6.72, 11.34, 19.66], [6.72, 8.91, 20.8], [8.06, 10.93, 21.95], [6.72, 12.96, 23.1], [6.72, 10.54, 24.24], [8.06, 12.56, 25.42], [9.4, 8.11, 2.33], [8.06, 6.09, 3.52], [8.06, 8.51, 4.65], [9.41, 6.49, 5.8], [8.06, 4.46, 6.94], [8.06, 6.9, 8.09], [9.41, 4.88, 9.24], [9.42, 7.31, 10.39], [8.07, 5.29, 11.55], [8.09, 7.71, 12.6], [9.38, 5.66, 13.86], [8.05, 7.69, 15.12], [8.06, 5.26, 16.2], [9.41, 7.28, 17.36], [9.41, 4.86, 18.51], [8.06, 6.88, 19.66], [8.06, 4.45, 20.8], [9.41, 6.48, 21.95], [8.06, 8.51, 23.1], [8.06, 6.08, 24.24], [9.4, 8.1, 25.42], [10.75, 12.56, 2.33], [9.4, 10.54, 3.51], [9.41, 12.97, 4.65], [10.75, 10.94, 5.8], [9.41, 8.92, 6.95], [9.4, 11.35, 8.09], [10.74, 9.33, 9.26], [10.75, 11.76, 10.37], [9.39, 9.72, 11.55], [9.4, 12.17, 12.61], [10.72, 10.18, 13.87], [9.4, 12.15, 15.14], [9.41, 9.71, 16.19], [10.75, 11.73, 17.38], [10.75, 9.31, 18.5], [9.4, 11.34, 19.66], [9.41, 8.91, 20.8], [10.75, 10.93, 21.95], [9.4, 12.96, 23.1], [9.4, 10.54, 24.24], [10.75, 12.56, 25.42], [2.69, 3.41, 13.0]], "top_of_the_easiest_route_A": [[1.34, 3.24, 0.0], [2.69, 1.21, 1.27], [2.69, 1.21, 26.48], [2.69, 7.7, 0.0], [4.03, 5.67, 1.27], [4.03, 5.67, 26.48], [4.03, 12.15, 0.0], [5.38, 10.12, 1.27], [5.38, 10.12, 26.48], [5.38, 7.7, 0.0], [6.72, 5.67, 1.27], [6.72, 5.67, 26.48], [6.72, 12.15, 0.0], [8.06, 10.12, 1.27], [8.06, 10.12, 26.48], [8.06, 7.7, 0.0], [9.41, 5.67, 1.27], [9.41, 5.67, 26.48], [9.41, 12.15, 0.0], [10.75, 10.12, 1.27], [10.75, 10.12, 26.48], [2.69, 3.64, 2.33], [1.35, 1.62, 3.51], [1.35, 4.04, 4.65], [2.69, 2.01, 5.8], [1.35, -0.02, 6.94], [1.36, 2.41, 8.1], [2.69, 0.38, 9.23], [2.7, 2.8, 10.38], [1.36, 0.77, 11.55], [2.74, 1.01, 13.82], [2.81, 3.36, 14.88], [1.36, 0.91, 16.17], [2.67, 2.89, 17.41], [2.68, 0.46, 18.52], [1.33, 2.47, 19.66], [1.34, 0.03, 20.81], [2.68, 2.04, 21.96], [1.34, 4.07, 23.1], [1.34, 1.64, 24.24], [2.68, 3.66, 25.42], [4.03, 8.1, 2.33], [2.69, 6.08, 3.51], [2.69, 8.49, 4.65], [4.04, 6.46, 5.8], [2.69, 4.44, 6.94], [2.7, 6.86, 8.09], [4.04, 4.83, 9.24], [4.03, 7.25, 10.37], [2.7, 5.2, 11.55], [2.7, 7.61, 12.61], [4.03, 5.6, 13.9], [2.68, 7.72, 15.15], [2.67, 5.37, 16.32], [4.02, 7.35, 17.38], [4.04, 4.9, 18.52], [2.68, 6.92, 19.67], [2.68, 4.48, 20.81], [4.03, 6.5, 21.96], [2.68, 8.52, 23.1], [2.68, 6.1, 24.24], [4.03, 8.11, 25.42], [5.38, 12.56, 2.33], [4.03, 10.53, 3.51], [4.03, 12.95, 4.65], [5.37, 10.92, 5.8], [4.03, 8.89, 6.94], [4.04, 11.32, 8.09], [5.38, 9.28, 9.24], [5.38, 11.72, 10.37], [4.04, 9.68, 11.54], [4.08, 12.1, 12.67], [5.4, 10.12, 13.88], [4.0, 9.85, 16.16], [5.34, 11.78, 17.36], [5.36, 9.36, 18.51], [4.03, 11.38, 19.66], [4.02, 8.94, 20.81], [5.36, 10.96, 21.96], [4.03, 12.98, 23.1], [4.03, 10.55, 24.24], [5.37, 12.57, 25.42], [6.72, 8.1, 2.33], [5.38, 6.08, 3.51], [5.38, 8.49, 4.65], [6.73, 6.47, 5.8], [5.38, 4.44, 6.94], [5.38, 6.86, 8.09], [6.73, 4.83, 9.24], [6.72, 7.26, 10.38], [5.38, 5.23, 11.56], [5.38, 7.67, 12.62], [6.71, 5.65, 13.9], [5.35, 7.73, 15.14], [5.35, 5.27, 16.2], [6.7, 7.31, 17.38], [6.72, 4.88, 18.51], [5.37, 6.92, 19.67], [5.37, 4.48, 20.81], [6.72, 6.5, 21.95], [5.37, 8.52, 23.1], [5.37, 6.1, 24.24], [6.72, 8.11, 25.42], [8.06, 12.56, 2.33], [6.72, 10.53, 3.51], [6.72, 12.95, 4.65], [8.06, 10.92, 5.79], [6.72, 8.89, 6.94], [6.73, 11.32, 8.08], [8.07, 9.29, 9.24], [8.07, 11.72, 10.37], [6.72, 9.7, 11.55], [6.72, 12.13, 12.62], [8.06, 10.11, 13.89], [6.68, 12.18, 15.15], [6.69, 9.76, 16.2], [8.05, 11.77, 17.38], [8.04, 9.34, 18.51], [6.71, 11.38, 19.66], [6.71, 8.94, 20.81], [8.05, 10.96, 21.95], [6.72, 12.98, 23.1], [6.72, 10.55, 24.24], [8.06, 12.57, 25.42], [9.41, 8.1, 2.33], [8.06, 6.08, 3.51], [8.07, 8.49, 4.65], [9.41, 6.46, 5.8], [8.07, 4.44, 6.94], [8.07, 6.86, 8.09], [9.41, 4.84, 9.23], [9.41, 7.26, 10.36], [8.09, 5.25, 11.55], [8.05, 7.68, 12.62], [9.39, 5.68, 13.89], [8.05, 7.73, 15.17], [8.07, 5.3, 16.21], [9.41, 7.33, 17.36], [9.4, 4.9, 18.51], [8.06, 6.92, 19.66], [8.06, 4.48, 20.81], [9.4, 6.5, 21.96], [8.06, 8.53, 23.1], [8.06, 6.1, 24.24], [9.4, 8.11, 25.42], [10.75, 12.56, 2.33], [9.41, 10.53, 3.51], [9.41, 12.95, 4.65], [10.75, 10.92, 5.8], [9.41, 8.89, 6.95], [9.41, 11.32, 8.09], [10.76, 9.29, 9.25], [10.75, 11.71, 10.38], [9.4, 9.71, 11.54], [9.41, 12.12, 12.62], [10.75, 10.09, 13.92], [9.4, 12.2, 15.14], [9.4, 9.73, 16.21], [10.73, 11.81, 17.39], [10.72, 9.36, 18.52], [9.39, 11.38, 19.67], [9.4, 8.94, 20.81], [10.74, 10.96, 21.96], [9.4, 12.98, 23.1], [9.4, 10.55, 24.24], [10.75, 12.57, 25.42], [1.2, 3.25, 13.05]]}, "run_times": ["search for forms and paths on the learned potential PET-MAD, 22 runs (107 to 169 atoms): 2 to 1,833 s each on 8 vCPUs (AMD EPYC, Intel Xeon).", "search for forms and paths on the learned potential PET-MAD, 2 runs (167 to 169 atoms): 1,234 to 3,547 s each on 16 vCPUs (AMD EPYC).", "force constants on the learned potential PET-MAD, from which DFT's optimiser starts, 17 runs (167 to 169 atoms): 46 to 279 s each on 8 vCPUs (AMD EPYC, Intel Xeon).", "r²SCAN relaxations of forms, paths and saddles in the DFT code, 20 runs (167 to 169 atoms): 10 to 214 s each on one H100.", "r²SCAN single point, with a search for lower electronic states, in the DFT code, 21 runs (107 to 169 atoms): 35 to 95 s each on one H100.", "PBEsol stresses of the perfect crystal, for its lattice, in the DFT code (1 atoms): 6 s on 16 vCPUs (AMD EPYC).", "PBEsol single point, with a search for lower electronic states, in the DFT code, 8 runs (167 to 169 atoms): 31 to 41 s each on one H100.", "RPBE stresses of the perfect crystal, for its lattice, in the DFT code (1 atoms): 5 s on 16 vCPUs (AMD EPYC).", "RPBE single point, with a search for lower electronic states, in the DFT code, 7 runs (167 to 169 atoms): 33 to 45 s each on one H100.", "r²SCAN single point, with a search for lower electronic states, in the DFT code, 2 runs (108 to 168 atoms): 39 to 84 s each on one H200.", "RPBE single point, with a search for lower electronic states, in the DFT code (168 atoms): 39 s on one H200.", "r²SCAN relaxations of forms, paths and saddles in the DFT code, 4 runs (107 to 108 atoms): 264 to 1,033 s each on 8 vCPUs (AMD EPYC 9755).", "PBEsol single point, with a search for lower electronic states, in the DFT code, 4 runs (107 to 108 atoms): 139 to 460 s each on 8 vCPUs (AMD EPYC, AMD EPYC 9755).", "RPBE single point, with a search for lower electronic states, in the DFT code, 4 runs (107 to 108 atoms): 259 to 596 s each on 8 vCPUs (AMD EPYC, AMD EPYC 9755)."]}